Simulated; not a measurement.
{"formula": "Sc3I7Br", "space_group": "P3m1", "property": "magnetic ground state among collinear orders", "method": {"name": "r²SCAN+rVV10", "program": "dft", "known_error": "On oxides and halides that come out as metals without a U in our tests, it told rightly whether a magnet has a net moment or is an antiferromagnet in 25 of 44, and gave moments to 32 of 38 that have no magnetic order. Its competing phases and elements may have used any of our builds. Put on one zero, their energies agreed within 0.13 meV per atom in nine of ten, but about one magnetic run in fifty ended in another state."}, "notes": ["The moments are spins alone, and a site's is that within a sphere whose radius is about 0.4 of its atom's shortest bond.", "The values with spin–orbit coupling rest on a further run, with no atom moved and the spins started along c. All the others leave it out.", "The polarisation is averaged over about 0.1 eV.", "Without a U, r²SCAN+rVV10 can turn an insulating oxide or halide with moments into a metal.", "r²SCAN+rVV10 can give a metal moments that are too large, or that the real one lacks, and can choose the wrong order."], "caution": "Some of these results are doubtful; see the notes after them.", "structure": {"cell": {"a": 8.14, "c": 6.771}, "sites": [["Sc", "3d", 0.169, 0.831, 0], ["I", "1a", 0, 0, 0.2555], ["I", "3d", 0.4988, 0.5012, 0.2508], ["I", "3d", 0.8337, 0.1663, 0.7544], ["Br", "1b", "1/3", "2/3", 0.777]], "relaxed_in": "r²SCAN+rVV10", "starting_structure": "a calculated one from the Alexandria database"}, "values": {"magnetic_order": "ferromagnetic", "kind_of_order_is_decided_in_this_method": false, "net_moment_μB_per_formula_unit": 1.0, "magnetisation_T": 0.03, "site_moments_μB": {"Sc": 0.23}, "spin_polarisation_at_fermi_level_percent": 100, "whole_band_gap_of_the_insulating_spin_eV": 2.31, "with_spin_orbit": {"sizes_of_spin_moments_μB": {"Sc": 0.23}, "net_spin_moment_μB_per_formula_unit": 1.0}, "without_it_on_the_same_k_points": {"sizes_of_spin_moments_μB": {"Sc": 0.23}, "net_spin_moment_μB_per_formula_unit": 1.0}, "list_of_orders": [{"order": "parallel spins", "energy_meV_per_magnetic_atom": 0}, {"order": "spins opposed in all of the Sc–Sc pairs at 6.77 Å and none at 7.05 Å", "energy_meV_per_magnetic_atom": 0.3}, {"order": "spins opposed in none of the Sc–Sc pairs at 6.77 Å and all at 7.05 Å (0.2 μB on only 2/3 of the Sc)", "energy_meV_per_magnetic_atom": 9.4}, {"order": "spins opposed in all of the Sc–Sc pairs at 6.77 Å and all at 7.05 Å (0.2 μB on only 2/3 of the Sc)", "energy_meV_per_magnetic_atom": 10.8}]}, "ground_state": {"method": "r²SCAN+rVV10", "program": "dft", "energy_above_hull_meV_per_atom": 15}, "notes_on_the_results": {"notes": ["By their coarse meshes of k-points, the list's energies can be several meV off.", "The magnetic order is undecided, since the lowest states are too close to rank with confidence. One of them has opposed spins and no net moment, and the values are for another.", "This is the lowest state found from 12 collinear starts. The list's distances and energies, per Sc, are from rougher runs with fewer k-points, on the structure relaxed from parallel spins. With the full k-points, and relaxed only where that promised a gain, the best other state lies 0.2 meV per Sc higher. The list leaves out the state without moments, which lies at +21.", "The ground state's Fermi level lies about 0.2 eV above a gap of about 1.8 eV, with 1 electron between them for every 11 atoms. It is a half-metal, with its gap in the minority spin."]}}